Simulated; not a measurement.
{"series": "Loss of H from InHₙ(NMe2)₃₋ₙ as a radical, in the gas", "what_changes": "the number of H ligands, n", "about": "These values are gathered from the members' own records, and the series may have further members that aren't given here. A pair of members is compared in the methods that have both. The methods disagree on it if two put it in opposite orders, each by more than any stated margin, and it's otherwise too close to tell if one is within that margin. Signs are counted likewise. A percentage is null where the mean size is within the margin. Agreement between methods doesn't show that they're right.", "quantities": [{"quantity": "the reaction's enthalpy at 298 K, in kJ/mol", "methods_and_checks": ["Single points, in Gaussian bases, on PBE0-D3(BJ) structures, with shared vibrational and spin–orbit terms. CCSD(T) is in a triple-zeta basis, with MP2's correction to quadruple zeta. A member may never have been made. The check that follows covers only the members that are marked as within it. On 36 measured main-group bond enthalpies (nearly all to H, halogens or alkyls, and none of them to Ga or In), ωB97M-V is off by a mean of 10 kJ/mol (3.1%), and passes the marks that were set beforehand."], "members": [{"member": "InH(NMe2)2", "note": "The DFT code warned of In(NMe2)2 in CCSD(T) (large singles), so that method's value is less sure.", "ωB97M-V": 300.2, "PBE0-D3(BJ)": 274.7, "r²SCAN-D4": 262.9, "ωB97M(2)": 296.9, "CCSD(T)": 293.7}, {"member": "InH2(NMe2)", "ωB97M-V": 306.9, "PBE0-D3(BJ)": 290.3, "r²SCAN-D4": 290.5, "ωB97M(2)": 303.4, "CCSD(T)": 304.1}, {"member": "InH3", "ωB97M-V": 303.3, "PBE0-D3(BJ)": 288.2, "r²SCAN-D4": 289.4, "ωB97M(2)": 301.5, "CCSD(T)": 301.3}], "agreement": {"margin": 4.0, "all methods": {"on_each_member's_sign": {"agree": 3, "disagree": 0}, "on_each_pair's_order": {"agree": 1, "disagree": 0, "too_close_to_tell": 2}}, "PBE0-D3(BJ) against ωB97M-V": {"on_each_member's_sign": {"agree": 3, "disagree": 0}, "on_each_pair's_order": {"agree": 1, "disagree": 0, "too_close_to_tell": 2}, "mean_difference": -19.1, "mean_absolute_difference_as_percent_of_the_mean_size": 6.3, "mean_absolute_difference_in_changes_between_members_as_percent_of_their_mean_size": 155.2}, "r²SCAN-D4 against ωB97M-V": {"on_each_member's_sign": {"agree": 3, "disagree": 0}, "on_each_pair's_order": {"agree": 1, "disagree": 0, "too_close_to_tell": 2}, "mean_difference": -22.5, "mean_absolute_difference_as_percent_of_the_mean_size": 7.4, "mean_absolute_difference_in_changes_between_members_as_percent_of_their_mean_size": 349.3}, "ωB97M(2) against ωB97M-V": {"on_each_member's_sign": {"agree": 3, "disagree": 0}, "on_each_pair's_order": {"agree": 1, "disagree": 0, "too_close_to_tell": 2}, "mean_difference": -2.87, "mean_absolute_difference_as_percent_of_the_mean_size": 0.9, "mean_absolute_difference_in_changes_between_members_as_percent_of_their_mean_size": 25.4}, "CCSD(T) against ωB97M-V": {"on_each_member's_sign": {"agree": 3, "disagree": 0}, "on_each_pair's_order": {"agree": 1, "disagree": 0, "too_close_to_tell": 2}, "mean_difference": -3.77, "mean_absolute_difference_as_percent_of_the_mean_size": 1.2, "mean_absolute_difference_in_changes_between_members_as_percent_of_their_mean_size": 67.2}}}, {"quantity": "the length of the bond that breaks, in Å", "methods_and_checks": ["Relaxed in PBE0-D3(BJ), in the DFT code. On 33 measured gas-phase bond lengths, PBE0-D3(BJ) is off by a mean of 0.009 Å (0.5%), and passes the marks that were set beforehand."], "members": [{"member": "InH(NMe2)2", "PBE0-D3(BJ)": 1.708}, {"member": "InH2(NMe2)", "PBE0-D3(BJ)": 1.713}, {"member": "InH3", "PBE0-D3(BJ)": 1.725}]}]}